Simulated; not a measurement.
{"formula": "Ca4LaO(BO3)3", "space_group": "Cm", "property": "relaxed structure and ground state", "method": {"name": "PBE", "program": "dft", "in_general": "The crystal is relaxed with density functional theory in a plane-wave PAW code, using PBE, a GGA functional, with spin. DFT starts from a learned potential's guess (PET-MAD or PET-OMat) where that lies near the starting structure, and from the starting structure too where the guess goes far. A few collinear magnetic orders are tried wherever a moment survives, and the relaxation keeps the starting symmetry unless such an order lowers it. All this is at 0 K, for perfectly ordered crystals, without zero-point energy, spin–orbit coupling, a Hubbard U or long-range dispersion forces."}, "values": {"volume_Å3_per_atom": 13.23, "density_g_per_cm3": 3.43, "formation_energy_eV_per_atom": -2.978, "band_gap_eV": 4.32, "least_direct_gap_eV": 4.32, "magnetic_order": "none"}, "structure": {"cell": {"a": 8.206, "b": 16.208, "c": 3.655, "beta": 101.43}, "sites": [["Ca", "4b", 0, 0.1143, 0], ["Ca", "4b", 0.1278, 0.3192, 0.3386], ["La", "2a", 0.3537, 0, 0.668], ["B", "2a", 0.7401, 0, 0.3766], ["B", "4b", 0.3109, 0.1963, 0.7554], ["O", "2a", 0.1753, 0, 0.0845], ["O", "2a", 0.5669, 0, 0.2826], ["O", "4b", 0.1579, 0.1694, 0.5577], ["O", "4b", 0.3202, 0.2715, 0.9382], ["O", "4b", 0.3248, 0.4255, 0.4233], ["O", "4b", 0.453, 0.1485, 0.7643]], "relaxed_in": "PBE", "starting_structure": "a measured one from the Crystallography Open Database", "before_relaxation": {"space_group": "Cm", "cell": {"a": 8.183, "b": 16.11, "c": 3.623, "beta": 101.36}, "sites": [["Ca", "4b", 0, 0.1138, 0], ["Ca", "4b", 0.124, 0.32, 0.3307], ["La", "2a", 0.3505, 0, 0.6651], ["B", "2a", 0.7419, 0, 0.3761], ["B", "4b", 0.3127, 0.1954, 0.7531], ["O", "2a", 0.1752, 0, 0.0811], ["O", "2a", 0.5707, 0, 0.2791], ["O", "4b", 0.1591, 0.1699, 0.5582], ["O", "4b", 0.3238, 0.2703, 0.9421], ["O", "4b", 0.3274, 0.4256, 0.4252], ["O", "4b", 0.454, 0.1478, 0.7587]]}}, "measured": ["Measured at an unlisted temperature: a = 8.183 Å, b = 16.110 Å, c = 3.623 Å and β = 101.36° (Zhurnal Neorganicheskoi Khimii 48, 5, 2003; COD 1510887). The relaxed volume is 1.8% larger. In the measured cell, the relaxed fractional coordinates put every atom within 0.05 Å of its measured place."], "notes_on_the_results": {"notes": ["Relaxed Ca₄LaO(BO₃)₃: space group Cm, 18 atoms in the primitive cell, 13.23 Å³ per atom, 3.43 g/cm³", "Neighbours: Ca1 has 6 O at 2.33 to 2.43 Å [CaO₆ octahedron, angles 80 to 99°]. Ca2 has 8 O (6 at 2.34 to 2.55 and 2 at 2.97 to 3.04 Å). La has 6 O at 2.31 to 2.56 Å [LaO₆ octahedron, uneven bonds, angles 75 to 105°; 2 more O at 3.17 Å]. B1 and B2 have 3 O at 1.38 to 1.40 Å. O1 has 2 La at 2.31 and 2.34 Å and 2 Ca at 2.33 Å. O2 has 1 B at 1.39 Å, 2 La at 2.45 and 2.56 Å and 2 Ca at 2.97 Å. O3 and O5 have 1 B at 1.39 Å and 3 Ca at 2.34 to 2.55 Å. O4 has 1 B at 1.38 Å and 4 Ca (3 at 2.35 to 2.55 and 1 at 3.04 Å). O6 has 1 B at 1.40 Å, 2 Ca at 2.35 and 2.37 Å and 1 La at 2.54 Å. The shortest Ca–B distance is 2.76 Å, Ca–Ca 3.63 Å, La–La 3.65 Å and Ca–La 3.84 Å.", "Formation energy: −2.978 eV per atom, from fcc Ca (space group Fm-3m), double hcp La (space group P6_3/mmc), α-rhombohedral B (space group R-3m) and O₂ molecules.", "Magnetism: no moments survive from a start with parallel spins.", "Band gap (PBE): 4.32 eV, direct, at Γ."]}, "run_times": {"this_calculation": ["PBE single point, 2 runs (18 atoms): 27 s (48 k-points, spin-polarised) and 38 s (180 k-points) on 4 vCPUs (Intel Xeon).", "PBE relaxation (18 atoms, 48 k-points, 7 steps): 32 s on 4 vCPUs (Intel Xeon).", "PBE single point with band energies (18 atoms, 40 k-points, bands at 94 k-points): 8 s on 16 vCPUs (AMD EPYC).", "PBE single point with band energies (18 atoms, 40 k-points, bands at 5 k-points): 13 s on 4 vCPUs (Intel Xeon).", "Together these used 9.5 vCPU-minutes."]}}